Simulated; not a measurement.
{"formula": "Cs4HgP2S8", "space_group": "P-1", "property": "spin–orbit splittings at the band edges", "method": {"name": "r²SCAN with spin–orbit coupling", "program": "dft", "known_error": "In our tests on 11 semiconductors with no atom heavier than tellurium, r²SCAN's split-off energies were typically 5% under the measured ones (in Carrier and Wei, arXiv:cond-mat/0403409), while its gaps are usually too narrow, and its spin splittings have had only one test against measurement (Sakano et al., arXiv:1205.3005)."}, "notes": ["The bands, and so the gap, were made self-consistent with spin–orbit coupling, with no atom moved.", "The crystal has an inversion, which with time reversal keeps every level twofold, so no band's spins are split.", "Coordinates of k are in the reciprocal axes of the conventional cell.", "The remaining notes are on the crystal's structure and ground state.", "The gap in r²SCAN+rVV10 is typically 20 to 30% too narrow, by our tests."], "structure": {"cell": {"a": 6.888, "b": 7.074, "c": 9.521, "alpha": 98.54, "beta": 92.18, "gamma": 92.1}, "sites": [["Cs", "2i", 0.1957, 0.2586, 0.4723], ["Cs", "2i", 0.3775, 0.6805, 0.1628], ["Hg", "1a", 0, 0, 0], ["P", "2i", 0.2939, 0.7854, 0.7427], ["S", "2i", 0.1276, 0.5791, 0.8117], ["S", "2i", 0.1471, 0.0509, 0.789], ["S", "2i", 0.3057, 0.7631, 0.5286], ["S", "2i", 0.4413, 0.1854, 0.1572]], "relaxed_in": "r²SCAN+rVV10", "starting_structure": "a guess, made by putting other elements into another crystal's structure, and relaxing or resizing it with learned potentials"}, "values": {"r²SCAN_gap_without_the_coupling_eV": 2.61, "r²SCAN_gap_with_the_coupling_eV": 2.58, "valence_top_at": "zone-boundary point k = (0.5, 0, −0.5)", "conduction_bottom_at": "zone-boundary point k = (0.5, 0, −0.5)", "valence_spin_splitting_meV": 0, "valence_spin_splitting_coefficient_α_eV_Å": 0, "conduction_spin_splitting_meV": 0, "conduction_spin_splitting_coefficient_α_eV_Å": 0}, "ground_state": {"method": "r²SCAN+rVV10", "program": "dft", "energy_above_hull_meV_per_atom": 0, "magnetic_order": "none"}, "notes_on_the_results": {"notes": ["Without the coupling, neither edge is a threefold level that lies clear of the other bands, so no split-off energy is given."]}, "run_times": {"this_property": ["r²SCAN single point (15 atoms, 24 k-points): 19 s on 4 vCPUs (Intel Xeon).", "r²SCAN single point (15 atoms, 96 k-points): 11 s on 16 vCPUs (AMD EPYC).", "r²SCAN single point with band energies, 3 runs (15 atoms, 24 k-points): from 7 s (bands at 30 k-points) to 10 s (bands at 38 k-points) on 16 vCPUs, summing to 27 s.", "r²SCAN+SOC single point with band energies (15 atoms, 24 k-points, with a search for the band edges over many further k-points): 19 s on 16 vCPUs (AMD EPYC).", "Together these used 16 vCPU-minutes."]}}